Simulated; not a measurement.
{"formula": "Ba3BeON2", "space_group": "P4/mmm", "property": "Bader charges", "method": {"name": "r²SCAN, with Bader's analysis of the density", "program": "our DFT code", "known_error": "In our tests on over 100 crystals, our DFT code's and VASP's mean charges of an element differed by 0.01 e in the median, and by about 0.3 e at most, in perchlorates, where our DFT code's match a calculation with all the electrons."}, "notes": ["Sites are numbered by element in the order of the structure's list, and are given only where an element's atoms differ by 0.05 e or more.", "A Bader charge is not an oxidation state: in a salt it's usually smaller, and in an alloy it also counts how the atoms share the space.", "Our own script averages the atoms' charges, and gives any maximum of the density on a bond between two like atoms of a non-metal or metalloid to those atoms."], "values": {"mean_charges_e": {"Ba": 1.41, "Be": 1.6, "O": -1.47, "N": -2.19}, "charges_of_unlike_sites_e": {"Ba1": 1.47, "Ba2": 1.39}, "mean_basin_volumes_Å3": {"Ba": 25.8, "Be": 2.8, "O": 17.7, "N": 23.4}}, "structure": {"cell": {"a": 4.054, "c": 8.808}, "sites": [["Ba", "1a", 0, 0, 0], ["Ba", "2h", 0.5, 0.5, 0.2956], ["Be", "1b", 0, 0, 0.5], ["O", "1c", 0.5, 0.5, 0], ["N", "2g", 0, 0, 0.3244]], "relaxed_in": "r²SCAN", "starting_structure": "a calculated one, made by putting other elements into a structure from the Materials Project or the Crystallography Open Database and relaxing it with the learned potential PET-OMat"}, "ground_state": {"method": "r²SCAN", "program": "our DFT code", "energy_above_hull_meV_per_atom": 32, "magnetic_order": "none"}, "notes_on_the_results": {"notes": ["The remaining notes are on the crystal's structure and ground state.", "At its size, the gap in r²SCAN is typically 20 to 40% too narrow, by our tests, and can be under half the real one."]}, "run_times": {"this_property": ["Our DFT code, r²SCAN single point with Bader charges (7 atoms, 294 k-points): 13 s on 4 vCPUs (Intel Xeon)."]}}